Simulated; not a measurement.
{"formula": "Ba3InSe4Br", "space_group": "I4/mcm", "property": "point defect", "of": {"defect": "Ba vacancy", "site": ["Ba", "8h", 0.1506, 0.6506, 0]}, "method": {"name": "DD-RSH-CAM supercell at one k-point, with the atoms held where r²SCAN+rVV10 left them after a search in PBEsol, and corrected for its size", "program": "VASP 6.6.1, with our DFT code for the band gap and the permittivities, and pydefect 0.10.1 for the correction"}, "notes": ["Charges from +2 to −2 were calculated, in a supercell of 54 atoms whose images lie 9.7 Å apart. There, at one mean-value k-point, away from Γ, VASP relaxed 35 defect structures with PBEsol, and then, with r²SCAN+rVV10, the best at each charge that the defect held. A relaxation stops, often at its first step in the second functional, once it is predicted to gain under 4 meV more in the first or 8 meV in the second, and that gain is counted. One that runs out of steps may have up to 50 meV left. The size correction (after Kumagai and Oba) uses a static permittivity of 16 to 20 by axis. Of two sites it is on the one that is lowest at a charge of −2, by 0.64 eV in PBEsol. Its other charges were started only there, and on another site its levels may differ.", "Only the nearest neighbours are listed, so longer bonds may be left out.", "The remaining notes are on the crystal's structure and ground state.", "The gap in r²SCAN+rVV10 is typically 20 to 30% too narrow, by our tests."], "caution": "Some of these results are doubtful; see the notes after them.", "structure": {"cell": {"a": 8.663, "c": 14.992}, "sites": [["Ba", "4a", 0, 0, 0.25], ["Ba", "8h", 0.1506, 0.6506, 0], ["In", "4b", 0, 0.5, 0.25], ["Se", "16l", 0.1614, 0.6614, 0.3578], ["Br", "4c", 0, 0, 0]], "relaxed_in": "r²SCAN+rVV10", "starting_structure": "a calculated one from the Open Quantum Materials Database"}, "values": {"host_band_gap_eV": 3.72, "stable_charges": [2, 0, -2], "further_charges_may_be_stable": true, "transition_levels": [{"charges": "+2/0", "above_valence_band_eV": 1.05, "below_conduction_band_eV": 2.67}, {"charges": "0/-2", "above_valence_band_eV": 1.31, "below_conduction_band_eV": 2.41}]}, "ground_state": {"method": "r²SCAN+rVV10", "program": "our DFT code", "energy_above_hull_meV_per_atom": 0, "magnetic_order": "none"}, "notes_on_the_results": {"notes": ["VASP then ran DD-RSH-CAM on five of the defect's structures and on the perfect cell, with the atoms held. Those are the states that were stable in r²SCAN or might become so, and the hybrid hasn't tested any other charge. The valence-band top is the perfect cell's highest level, moved by r²SCAN's step from its k-point to the true top, and the gap of 3.7 eV is DD-RSH-CAM's by our DFT code. DD-RSH-CAM's share of exact exchange falls from 100% at short range to 19% at long range, which is the inverse of the crystal's electronic permittivity, and is half way between at 0.4 Å.", "As the Fermi level rises through the gap, the defect's charge goes from +2 to 0, then −2. (+2/0) lies 1.05 eV above the valence-band top and 2.67 eV below the conduction-band bottom. It takes more than one electron at once, and there the charge +1 lies at most 1.05 eV higher (which is what a free hole adds to the charge of 0), so the size of any negative U isn't known. (0/−2) lies 1.31 eV above the valence-band top and 2.41 eV below the conduction-band bottom. It takes more than one electron at once (negative U), and there the charge −1 lies 0.29 eV higher.", "Counting from the valence-band top, the study from r²SCAN+rVV10's energies, in HSE06's gap of 3.1 eV, has (+2/0) at 0.64 eV; (0/−1) at 0.72 eV; (−1/−2) at 0.90 eV. That puts (+2/0) 2.51 eV, (0/−1) 2.43 eV and (−1/−2) 2.25 eV below HSE06's conduction-band bottom. That study's energy at a charge of −1 isn't plain r²SCAN's, whose self-interaction tends to spread a carrier. The trapped hole's energy is taken from its orbital, as calculated in the same structure without that carrier.", "At a charge of −2, its 6 nearest Se (at first 3.14 to 3.44 Å away) move by up to 0.2 Å outwards and 0.2 Å inwards, its 2 nearest Br (at first 3.30 Å away) move by under 0.05 Å on average, and its nearest Ba (at first 3.69 Å away) moves about 0.4 Å inwards. At a charge of 0, its 6 nearest Se (at first 3.14 to 3.44 Å away) move by up to 0.6 Å outwards and 0.2 Å inwards, its 2 nearest Br (at first 3.30 Å away) move by under 0.05 Å on average, and its nearest Ba (at first 3.69 Å away) moves about 0.25 Å inwards, and two Se have formed a bond of 2.38 Å. At a charge of +2, one Se atom nearby moves 2.7 Å, into the empty site, and then has 2 Se at 2.43 Å.", "At a charge of +2, DD-RSH-CAM leaves a force of 0.8 eV/Å, net of any in the perfect cell, on an atom, so that state might gain up to some tenths of an eV by relaxing. With self-interaction taken out, the study in r²SCAN traps a hole 0.90 eV from the valence-band top, at a charge of −1. Methods can differ by half an eV or more on such a carrier, even on one structure.", "At a charge of +2 at least one starting structure didn't settle, or rearranged the whole cell, and is left out. At a charge of 0 or above, the vacancy's holes can bond the anions around it in many ways. So further starting structures brought those anions together, or moved one towards the empty site. The most promising new structures, if any, were also relaxed in r²SCAN+rVV10, and count where it finds them clearly lower. A still lower one isn't ruled out."], "on_the_method": {"known_error": "This sort of defect wasn't checked systematically, but donors' levels deeper than 0.1 eV were 0.4 eV from measured ones on average, and anion vacancies' 0.2 eV."}}, "run_times": {"this_property": ["Our DFT code, r²SCAN DFPT permittivity and Born charges with their ground state (18 atoms, 32 k-points, further k-points of its own for the field's response): 26 s on 16 vCPUs (AMD EPYC).", "Our DFT code, RPA@r²SCAN dielectric matrix at one q-point with its ground state (18 atoms, 1 k-point, 2,347 empty bands, 100 eV screening cutoff): 78 s on 16 vCPUs (Intel Xeon).", "Our DFT code, DD-RSH-CAM single point (18 atoms, 16 k-points): 91 s on 16 vCPUs (Intel Xeon).", "Our DFT code, DD-RSH-CAM's screened stand-in single point with band energies (18 atoms, 16 k-points, bands at 2 k-points): 3.4 min on 16 vCPUs (Intel Xeon).", "Our DFT code, r²SCAN single point, 2 runs (18 atoms): 13 s (16 k-points) and 21 s (75 k-points) on 4 vCPUs (AMD EPYC).", "Our DFT code, r²SCAN single point with band energies (18 atoms, 16 k-points, bands at 37 k-points): 15 s on 16 vCPUs (AMD EPYC).", "Our DFT code, r²SCAN single point with band energies, 2 runs (18 atoms, 16 k-points): 19 s (bands at 6 k-points) and 26 s (bands at 13 k-points) on 4 vCPUs (AMD EPYC).", "Our DFT code, HSE06 single point with band energies (18 atoms, 16 k-points, bands at 2 k-points): 2.0 min on 16 vCPUs (Intel Xeon).", "Our DFT code, r²SCAN single point with band energies (18 atoms, 32 k-points, bands at 4 k-points): 9 s on 4 vCPUs (AMD EPYC).", "Our DFT code, r²SCAN DFPT Γ-point phonons, permittivity and Born charges with their ground state (18 atoms, 32 k-points, further k-points of its own for the field's response): 92 s on 16 vCPUs (Intel Xeon).", "pydefect, finite-size charge corrections, 43 runs: 2 to 5 s each on 4 vCPUs (AMD EPYC), summing to 2.0 min.", "Its runs, timed or not, include those on the perfect crystal, and the semilocal search for the defect's structures."]}}